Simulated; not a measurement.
{"formula": "Ca2LaGa3", "space_group": "Cmmm", "property": "optical response and colour of a metal", "method": {"name": "r²SCAN", "program": "dft", "known_error": "In our tests on 21 metals, its reflectance near 633 nm missed the measured one by 4 percentage points in the median, but by 19 to 28 in copper, TiN and AuAl₂, and in an earlier test by 38 in VN."}, "notes": ["The spectrum is that of independent particles, without local fields or spin–orbit coupling. The free electrons' damping isn't calculated, but taken as 0.1 eV. The transitions between bands are smeared by 0.1 eV, and their lifetimes, which would smooth peaks and dips, are left out.", "A reflectance is a flat surface's at normal incidence, and the colour is that of its mirror reflection in daylight. They and ε are means over polarisations. The film is free-standing and has that mean ε, and the sunlight is AM1.5G. The sphere is far smaller than the wavelength, and a value for a range is a mean over photon energy.", "r²SCAN misplaces the f levels of La, so the transitions from or to them are unreliable.", "The lowest plasmon is taken as the first energy at which ε₁ rises through zero with an ε₂ under 2, or under 5 if that zero is sharp. The strongest peak of energy loss can lie far higher. Over 8 eV ε₁ often grazes zero, so the plasmon can be many eV wide, and another zero could have counted. Its energy hasn't been tested against measurement."], "structure": {"cell": {"a": 5.216, "b": 15.7, "c": 7.393}, "sites": [["Ca", "2a", 0, 0, 0], ["Ca", "2d", 0, 0, 0.5], ["Ca", "4i", 0, 0.3312, 0], ["La", "4j", 0, 0.3402, 0.5], ["Ga", "4l", 0, 0.5, 0.2317], ["Ga", "8n", 0, 0.1667, 0.24]], "relaxed_in": "r²SCAN", "starting_structure": "a calculated one from the Alexandria database"}, "values": {"unscreened_plasma_energy_of_free_electrons_eV": 3.9, "least_unscreened_plasma_energy_over_polarisations_eV": 3.75, "polarisation_of_plasmon_and_onset": "none, as they are those of the mean ε", "lowest_plasmon_eV": 11.24, "interband_onset_eV": null, "reflectance_percent": {"450 nm": 59, "550 nm": 63, "633 nm": 62, "650 nm": 61}, "permittivity_at_633_nm": {"ε1": -6.3, "ε2": 23}, "interband_ε2": {"0.5 eV": 72, "0.75 eV": 37, "1 eV": 28, "1.25 eV": 24, "1.5 eV": 24, "2 eV": 22, "3 eV": 10, "5 eV": 3.7}, "plasmonic_quality_−ε1/ε2_at_633_nm": 0.27, "colour_CIELAB": {"L*": 83, "a*": -2, "b*": 3, "C*": 3}, "sunlight_absorbed_by_an_opaque_piece_percent": 37, "daylight_through_a_10_nm_film_percent": 23, "width_of_hyperbolic_range_eV": 0.0, "absorption_of_a_small_sphere_in_water_um2_per_um3": {"400 to 700 nm": 18, "700 to 1350 nm": 5.6}, "mean_interband_ε2_from_800_to_2500_nm": 33}, "ground_state": {"method": "r²SCAN", "program": "dft", "energy_above_hull_meV_per_atom": 81, "magnetic_order": "none"}, "notes_on_the_results": {"notes": ["The free electrons' plasma energy is 3.90 eV (3.7 along a, 4.0 along b and 4.0 along c). With the transitions between bands, the lowest plasmon lies at 11.24 eV, where the mean ε₁ rises through zero and ε₂, with the free electrons' part, is 0.41.", "Up to 8 eV, the mean ε₂ of the transitions between bands has a local peak of 4.9 at 5.8 eV. It is already over 1 at 0.3 eV, the lowest energy that is looked at, so no onset is given. A clear window, in which it stays under 1 just above the plasmon, is looked for only where the plasmon lies under 5 eV.", "At 633 nm, depending on the polarisation, it reflects 61% along a, 63% along b and 61% along c, a contrast of 2 points.", "The absorption of a small sphere of it in water has no strong, clear peak between 0.5 and 5 eV, but rises to 128 μm² per μm³ by 5 eV. The sphere's plasmon needs ε₁ near −3.5 and a small ε₂."]}, "run_times": {"this_property": ["r²SCAN single point with independent-particle optics (12 atoms, 192 k-points, 96-point k-mesh for the optics, 200 bands, k·p interpolation between the k-points): 2.3 min on 4 vCPUs (AMD EPYC)."]}}